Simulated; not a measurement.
{"material": "amorphous Ti₀.₆P₀.₄O₂.₂ on GaN", "family": "amorphous insulators on GaN and silicon carbide", "design": {"channel": "GaN", "host": "Ti", "guest": "P", "share": 0.4, "nitrogen": 0}, "what": "one cell of amorphous Ti₀.₆P₀.₄O₂.₂", "formula": "Ti21O77P14", "method": "Quenched from the melt with the learned potential PET-MAD, which also gave the vibrations, and relaxed with its cell in r²SCAN (our DFT code). The gap with vibrations is from one snapshot, so its difference from the gap at rest is noisy. A gap is at Γ. It passes over one filled level for every 20 anions, and up to as many empty ones that are spread over fewer than ten atoms. The optical permittivity is from r²SCAN in VASP.", "check_against_measurements": {"summary": "Barriers for holes were compared with 18 photoemission values from three groups, mostly of simple oxides on GaN. A change of insulator within one group's values was 0.63 eV off, against 1.03 eV for predicting no change, but among the metal oxides alone it was hardly better than predicting no change. Barriers for electrons failed the same check (1.6 eV off, no better than no change), and oxynitrides, the interface's own dipole and the other properties are unchecked.", "properties": {"barrier for holes": {"bar": "missed, with an error in a change of 0.63 eV, where 0.5 was allowed and predicting no change gives 1.03", "least_change_taken_as_resolved": "0.65 eV"}}, "failed": {"barrier for electrons": "an error in a change of 1.63 eV, against a bar of 0.50 and 1.60 for predicting no change"}}, "known_limit": "Against 12 measured cases on GaN and SiC, ten of this method's conduction edges were within about 0.8 eV, as often high as low. MgO's was about 3 eV too low, and that of an oxide of Al and Ti 1.5 eV too high. So a change in the barrier for electrons between insulators was no better than predicting none.", "caveats": ["By our own rule, a cell is partly crystallised if its cations' strongest Bragg peak is over half a perfect crystal's. Glassy ones have 0.15 to 0.4 of it, and some lie between.", "The hybrid's gaps of these glasses can miss those of real films by about 2 eV either way. Silica's is 9.9 eV against a measured 8.9 (Afanas'ev and Stesmans, 2000), and MgO's barriers on GaN are 2.3 eV for holes and 0.1 for electrons, against a measured 1.2 and 2.8 (Supardan and colleagues, 2019)."], "quench_ps": 14.1, "partly_crystallised": false, "density_g_cm3": 2.41, "optical_permittivity_zz": 3.11, "gap_ev": {"r2scan": 3.531, "hse06": 4.872, "dielectric_dependent_pbe0": 6.378, "dielectric_dependent_pbe0_with_vibrations": 6.073}, "cations": {"P": {"anions_around": 4.0, "median_bond_angstrom": 1.531}, "Ti": {"anions_around": 5.048, "median_bond_angstrom": 1.904}}, "largest_force_left_ev_angstrom": 0.034, "structure_from_learned_potential": {"lattice_angstrom": [[12.215, 0.0, 0.0], [0.0, 12.215, 0.0], [0.0, 0.0, 12.215]], "sites_fractional": [["O", 0.4974, 0.2946, 0.3467], ["O", 0.9501, 0.9537, 0.3954], ["O", 0.9005, 0.7609, 0.4314], ["O", 0.4338, 0.4847, 0.2317], ["Ti", 0.0357, 0.9039, 0.6902], ["Ti", 0.3907, 0.0232, 0.1451], ["P", 0.9946, 0.8418, 0.4308], ["Ti", 0.0253, 0.4737, 0.562], ["O", 0.4469, 0.0598, 0.9869], ["O", 0.4898, 0.1237, 0.2178], ["O", 0.0826, 0.8076, 0.3496], ["Ti", 0.2721, 0.0572, 0.6754], ["O", 0.2149, 0.8017, 0.1694], ["O", 0.2108, 0.1598, 0.5678], ["O", 0.7779, 0.2694, 0.411], ["Ti", 0.9559, 0.0376, 0.2623], ["P", 0.7886, 0.3745, 0.4863], ["O", 0.0349, 0.8072, 0.8062], ["O", 0.6759, 0.9621, 0.584], ["P", 0.7877, 0.6808, 0.1775], ["O", 0.2714, 0.7392, 0.6268], ["P", 0.1772, 0.0804, 0.0139], ["O", 0.1501, 0.3058, 0.1631], ["Ti", 0.8398, 0.6173, 0.427], ["O", 0.1812, 0.6416, 0.0059], ["O", 0.5379, 0.8876, 0.8842], ["Ti", 0.3688, 0.8244, 0.5219], ["O", 0.7433, 0.4838, 0.7501], ["O", 0.2887, 0.8136, 0.4045], ["O", 0.8873, 0.9724, 0.1399], ["O", 0.3893, 0.6119, 0.0633], ["O", 0.7209, 0.9976, 0.8131], ["O", 0.654, 0.1071, 0.4235], ["Ti", 0.9318, 0.7519, 0.8964], ["O", 0.4332, 0.4945, 0.4543], ["O", 0.3467, 0.0008, 0.8122], ["O", 0.8241, 0.0974, 0.3197], ["O", 0.9643, 0.5302, 0.6851], ["O", 0.062, 0.0986, 0.0422], ["Ti", 0.374, 0.1527, 0.8676], ["Ti", 0.6214, 0.0062, 0.9111], ["Ti", 0.3728, 0.3875, 0.3582], ["O", 0.2348, 0.4396, 0.2953], ["O", 0.3725, 0.4951, 0.8799], ["O", 0.9164, 0.6664, 0.1726], ["O", 0.2293, 0.1527, 0.9255], ["O", 0.3288, 0.9529, 0.5896], ["O", 0.3464, 0.5463, 0.6343], ["Ti", 0.2973, 0.6275, 0.9213], ["O", 0.8324, 0.1092, 0.53], ["Ti", 0.6223, 0.4239, 0.6972], ["Ti", 0.7735, 0.0308, 0.6614], ["O", 0.0975, 0.5055, 0.1531], ["O", 0.139, 0.0034, 0.7157], ["O", 0.7278, 0.6241, 0.091], ["O", 0.4434, 0.1077, 0.4184], ["O", 0.785, 0.6282, 0.5644], ["Ti", 0.1485, 0.1699, 0.2505], ["P", 0.7743, 0.1401, 0.4249], ["O", 0.55, 0.1343, 0.8279], ["O", 0.9059, 0.9662, 0.6914], ["Ti", 0.4002, 0.9161, 0.9285], ["O", 0.2049, 0.9571, 0.9835], ["P", 0.4419, 0.1822, 0.3191], ["O", 0.5637, 0.433, 0.8498], ["O", 0.9587, 0.6099, 0.9566], ["O", 0.1412, 0.2271, 0.3921], ["Ti", 0.832, 0.5919, 0.7007], ["O", 0.0026, 0.1763, 0.2436], ["O", 0.8439, 0.8494, 0.9775], ["O", 0.7004, 0.1685, 0.6911], ["Ti", 0.2124, 0.8819, 0.2945], ["P", 0.577, 0.1734, 0.7093], ["O", 0.2861, 0.4399, 0.0965], ["O", 0.2524, 0.1025, 0.119], ["P", 0.1929, 0.2629, 0.5019], ["O", 0.1169, 0.346, 0.5572], ["O", 0.225, 0.614, 0.7816], ["O", 0.4845, 0.4339, 0.0411], ["Ti", 0.5522, 0.0202, 0.5033], ["P", 0.4601, 0.4125, 0.913], ["O", 0.6941, 0.3716, 0.5681], ["P", 0.8002, 0.9044, 0.0809], ["P", 0.4467, 0.5669, 0.5547], ["P", 0.2414, 0.6233, 0.6579], ["O", 0.5437, 0.5303, 0.625], ["O", 0.5135, 0.0992, 0.6307], ["O", 0.4973, 0.8915, 0.4711], ["O", 0.4555, 0.6858, 0.5271], ["P", 0.4016, 0.5006, 0.115], ["O", 0.3376, 0.1859, 0.7336], ["O", 0.777, 0.4699, 0.4075], ["Ti", 0.1904, 0.8083, 0.0275], ["O", 0.7662, 0.8142, 0.1667], ["O", 0.5404, 0.2916, 0.6954], ["O", 0.0433, 0.7836, 0.032], ["O", 0.0453, 0.8487, 0.5471], ["P", 0.1859, 0.4222, 0.181], ["O", 0.4006, 0.8911, 0.081], ["O", 0.9747, 0.5524, 0.4493], ["O", 0.1173, 0.0143, 0.2731], ["O", 0.3264, 0.2289, 0.2889], ["O", 0.7596, 0.6589, 0.298], ["O", 0.3015, 0.3256, 0.479], ["O", 0.8364, 0.7073, 0.7938], ["Ti", 0.0304, 0.6316, 0.0772], ["O", 0.8988, 0.372, 0.5438], ["O", 0.1514, 0.5725, 0.5907], ["O", 0.3288, 0.9746, 0.2681], ["O", 0.7007, 0.9739, 0.0475], ["O", 0.4177, 0.2968, 0.9134], ["O", 0.3139, 0.7764, 0.9186]]}, "structure_after_r2scan": {"lattice_angstrom": [[12.81, -0.008, -0.316], [-0.008, 12.015, 0.027], [-0.316, 0.027, 11.963]], "sites_fractional": [["O", 0.5071, 0.3034, 0.3711], ["O", 0.955, 0.9424, 0.4022], ["O", 0.9286, 0.7375, 0.4113], ["O", 0.43, 0.4818, 0.2323], ["Ti", 0.0398, 0.9012, 0.6994], ["Ti", 0.379, 0.0559, 0.1535], ["P", 0.0074, 0.8303, 0.4335], ["Ti", 0.0248, 0.4492, 0.5671], ["O", 0.403, 0.0955, 0.9905], ["O", 0.4949, 0.1267, 0.2341], ["O", 0.102, 0.817, 0.3633], ["Ti", 0.2635, 0.0554, 0.6618], ["O", 0.2105, 0.8345, 0.1471], ["O", 0.2123, 0.1427, 0.5346], ["O", 0.765, 0.2534, 0.4233], ["Ti", 0.9463, 0.0324, 0.2707], ["P", 0.7903, 0.3598, 0.4979], ["O", 0.0596, 0.821, 0.8356], ["O", 0.6786, 0.9433, 0.5859], ["P", 0.7989, 0.6615, 0.169], ["O", 0.2556, 0.7225, 0.5834], ["P", 0.1629, 0.1056, 0.0085], ["O", 0.1374, 0.3207, 0.1512], ["Ti", 0.8539, 0.5985, 0.4214], ["O", 0.1736, 0.6577, 0.9893], ["O", 0.5214, 0.9015, 0.8989], ["Ti", 0.3643, 0.8202, 0.5125], ["O", 0.741, 0.5029, 0.7605], ["O", 0.3037, 0.817, 0.3783], ["O", 0.8963, 0.9647, 0.1374], ["O", 0.3756, 0.6184, 0.0693], ["O", 0.7229, 0.9513, 0.8085], ["O", 0.6523, 0.0869, 0.4234], ["Ti", 0.9418, 0.7564, 0.8925], ["O", 0.4245, 0.5036, 0.4566], ["O", 0.3309, 0.0168, 0.8131], ["O", 0.8152, 0.0827, 0.3229], ["O", 0.9635, 0.5099, 0.6898], ["O", 0.0586, 0.1361, 0.0504], ["Ti", 0.337, 0.1749, 0.8609], ["Ti", 0.6409, 0.9826, 0.9109], ["Ti", 0.3749, 0.3876, 0.3614], ["O", 0.2418, 0.4395, 0.2935], ["O", 0.3739, 0.5215, 0.8726], ["O", 0.9196, 0.6394, 0.1662], ["O", 0.2008, 0.1794, 0.9128], ["O", 0.3214, 0.9419, 0.5898], ["O", 0.345, 0.5432, 0.6386], ["Ti", 0.2932, 0.6501, 0.9218], ["O", 0.8281, 0.0864, 0.5343], ["Ti", 0.6302, 0.4276, 0.7097], ["Ti", 0.7784, 0.0071, 0.6662], ["O", 0.1155, 0.5254, 0.1543], ["O", 0.1339, 0.0094, 0.7022], ["O", 0.7353, 0.6166, 0.0754], ["O", 0.4533, 0.1142, 0.4375], ["O", 0.802, 0.6242, 0.5564], ["Ti", 0.1103, 0.1755, 0.2202], ["P", 0.7665, 0.1216, 0.4286], ["O", 0.5952, 0.1239, 0.8591], ["O", 0.9134, 0.9558, 0.7061], ["Ti", 0.3945, 0.9419, 0.9398], ["O", 0.171, 0.9825, 0.9718], ["P", 0.4557, 0.1908, 0.3363], ["O", 0.556, 0.4495, 0.8518], ["O", 0.9634, 0.6113, 0.9432], ["O", 0.1504, 0.2329, 0.361], ["Ti", 0.8448, 0.5863, 0.6976], ["O", 0.9746, 0.1778, 0.2425], ["O", 0.8454, 0.839, 0.9739], ["O", 0.7202, 0.1475, 0.7056], ["Ti", 0.2115, 0.8985, 0.2857], ["P", 0.6056, 0.16, 0.7349], ["O", 0.2832, 0.438, 0.0911], ["O", 0.238, 0.1228, 0.114], ["P", 0.1937, 0.2567, 0.481], ["O", 0.1129, 0.3238, 0.543], ["O", 0.2321, 0.641, 0.7723], ["O", 0.4713, 0.4394, 0.0378], ["Ti", 0.5557, 0.0143, 0.5183], ["P", 0.4528, 0.4305, 0.9034], ["O", 0.7058, 0.3711, 0.5829], ["P", 0.8116, 0.8908, 0.0821], ["P", 0.4421, 0.5668, 0.5651], ["P", 0.2395, 0.6161, 0.6475], ["O", 0.5372, 0.5197, 0.6313], ["O", 0.5329, 0.0872, 0.6599], ["O", 0.4914, 0.8921, 0.4818], ["O", 0.4548, 0.6897, 0.5482], ["P", 0.3931, 0.5018, 0.114], ["O", 0.3181, 0.1934, 0.7153], ["O", 0.7841, 0.4541, 0.413], ["Ti", 0.1669, 0.8273, 0.0049], ["O", 0.7895, 0.7989, 0.1702], ["O", 0.5747, 0.2813, 0.7234], ["O", 0.0323, 0.7838, 0.0463], ["O", 0.0402, 0.8306, 0.5601], ["P", 0.1903, 0.4295, 0.1773], ["O", 0.403, 0.923, 0.0958], ["O", 0.9801, 0.5233, 0.4468], ["O", 0.0971, 0.0188, 0.2607], ["O", 0.3484, 0.2396, 0.2913], ["O", 0.7717, 0.6351, 0.2895], ["O", 0.2949, 0.3269, 0.4789], ["O", 0.8693, 0.7198, 0.7664], ["Ti", 0.0318, 0.6325, 0.0733], ["O", 0.8994, 0.3475, 0.5525], ["O", 0.1511, 0.5438, 0.603], ["O", 0.3089, 0.0061, 0.2736], ["O", 0.7124, 0.9584, 0.054], ["O", 0.4071, 0.3151, 0.8869], ["O", 0.3034, 0.8035, 0.9284]]}, "run_times": ["r²SCAN and HSE06 on the channel's crystal in our DFT code (4 atoms): 11 s on 16 vCPUs (Intel Xeon).", "melt, quench and vibrations of the glass with PET-MAD, 6 runs (112 atoms): 2,794 to 4,199 s each on 4 vCPUs (AMD EPYC).", "r²SCAN relaxation of the glass in our DFT code, 6 runs (112 atoms): 216 to 617 s each on 16 vCPUs (AMD EPYC, Intel Xeon).", "levels of the glass in our DFT code, once with HSE06 and twice with dielectric-dependent PBE0, 6 runs (112 atoms): 343 to 1,052 s each on 16 vCPUs (AMD EPYC, Intel Xeon).", "melt and quench of the insulator on the channel with PET-MAD, 10 runs (289 atoms): 825 to 2,296 s each on 16 vCPUs (AMD EPYC, Intel Xeon).", "r²SCAN relaxation of the stack in our DFT code, 10 runs (379 atoms): 388 to 949 s each on 16 vCPUs (AMD EPYC, Intel Xeon)."]}